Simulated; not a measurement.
{"formula": "Sr2FeRhO6", "space_group": "R-3", "property": "electric field gradients and quadrupole couplings", "method": {"name": "r²SCAN+U (U = 2.5 eV on Fe)", "program": "dft", "known_error": "In our tests on 74 crystals, none a known magnet or with a U, 83 quadrupole couplings lay typically 10% from the measured ones, but small ones can be far off, and in four salts with nearly degenerate d orbitals Fe's Mössbauer splittings were mostly 1.6 to 3 times too large."}, "notes": ["The gradients are for atoms at rest. Vzz is the tensor's principal value of largest size. A coupling is the size of eQVzz/h, for the isotope's tabulated quadrupole moment Q (Stone, IAEA, INDC(NDS)-0833, 2021).", "The gradients are those of the magnetic state, whose order, uneven filling of the orbitals or slight distortion can give a site a gradient or an asymmetry that the structure's symmetry forbids. Where it makes a site's atoms differ, the largest is given. An NQR line leaves out the hyperfine field of that order, which would split it.", "The remaining notes are on the crystal's structure and ground state.", "r²SCAN+U can choose the wrong magnetic order, or give one to a crystal that really has none."], "caution": "Some of these results are doubtful; see the notes after them.", "values": {"sites": {"Sr": {"Vzz_1e21_V_per_m2": 1.35, "asymmetry": 0.0, "isotope": "87Sr", "quadrupole_coupling_size_MHz": 9.94, "highest_NQR_line_MHz": 1.66}, "Fe": {"Vzz_1e21_V_per_m2": 0.19, "asymmetry": 0.0}, "Rh": {"Vzz_1e21_V_per_m2": 0.27, "asymmetry": 0.0}, "O": {"Vzz_1e21_V_per_m2": 9.51, "asymmetry": 0.05, "Vzz_axis": "along its bonds to Fe and Rh", "isotope": "17O", "quadrupole_coupling_size_MHz": 5.89, "highest_NQR_line_MHz": 1.77}}}, "structure": {"cell": {"a": 5.559, "c": 13.509}, "sites": [["Sr", "6c", 0, 0, 0.25], ["Fe", "3a", 0, 0, 0], ["Rh", "3b", 0, 0, 0.5], ["O", "18f", 0.0034, 0.4672, 0.2494]], "relaxed_in": "r²SCAN+U (U = 2.5 eV on Fe)", "starting_structure": "a calculated one, made by putting other elements into a structure from the Materials Project or the Crystallography Open Database and relaxing it with the learned potential PET-OMat"}, "ground_state": {"method": "r²SCAN+U", "program": "dft", "energy_above_hull_meV_per_atom": 0, "magnetic_order": "ferromagnetic"}, "notes_on_the_results": {"notes": ["Among the atoms of O, Vzz lies along 3 different directions.", "By Löwdin's projections, O's p orbital along the axis of Vzz holds 1.52 electrons, and the two across it 1.72 each on average. These counts move charge from anions to cations, so they compare only between sites with like neighbours, and to about 0.03 electron. In our tests such counts followed large changes of a gradient, but not always those of about 10%.", "At Sr, Fe and Rh, a coarser mesh of k-points may change the gradient by up to a quarter, or by 0.04 × 10²¹ V/m² where it is small.", "The remaining notes are on the crystal's structure and ground state.", "The Rh ions lie on a symmetry axis and, by a rough count from the net moment, may have their d level partly filled. Uniform strains that split it led to no clearly lower state, but no run started from a Jahn–Teller distortion that alternates from ion to ion. So r²SCAN+U could have missed a gap that needs such a distortion, or an order of the orbitals or charges.", "The electrons with a U may settle in several states, and this is the lowest that a search found in this cell.", "The crystal comes out as a metal with its U, which suits insulators: a U favours moments, and an order of charges or orbitals that would open a gap can be missed.", "The ground state leaves out spin–orbit coupling, which is strong on Rh, and can change or remove the moments, and with them the order and any gap."]}, "run_times": {"this_property": ["r²SCAN+U single point with electric field gradients, 2 runs (10 atoms, spin-polarised): 62 s (12×12×12 k-mesh) and 74 s (15×15×15 k-mesh) on 16 vCPUs (AMD EPYC).", "r²SCAN+U single point (10 atoms, 1,024 k-points, spin-polarised): 34 s on 16 vCPUs (AMD EPYC).", "Together these used 45 vCPU-minutes."]}}